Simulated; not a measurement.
{"formula": "C14H20Br3IN2", "space_group": "C2/c", "property": "electric field gradients and quadrupole couplings", "method": {"name": "r²SCAN+rVV10", "program": "dft", "known_error": "In our tests on 74 crystals, 83 quadrupole couplings of various elements lay typically 10% from the measured ones, and within 25% four times in five, though small ones can be far off."}, "notes": ["The gradients are for atoms at rest. Vzz is the tensor's principal value of largest size. A coupling is the size of eQVzz/h, for the isotope's tabulated quadrupole moment Q (Stone, IAEA, INDC(NDS)-0833, 2021). A site's number counts its element's sites in the structure's order.", "Spin–orbit coupling is left out, which can move the gradients at and beside I. In our tests it moved some heavy elements' by next to nothing, and Bi's in Bi₂Se₃ by over half.", "Our tests had no ²H, and no ¹⁴N in a molecule. Where water or a CH₃, NH₃ or NH₄ group turns, a measured coupling is an average, and can be far smaller.", "The remaining notes are on the crystal's structure and ground state.", "In a crystal of molecules, the gap in r²SCAN+rVV10 was typically 35 to 45% narrower than by G₀W₀ in our tests.", "With spin–orbit coupling a gap in r²SCAN+rVV10 is usually too narrow, so it needn't be nearer the real one than the gap without."], "caution": "Some of these results are doubtful; see the notes after them.", "structure": {"cell": {"a": 13.876, "b": 10.853, "c": 13.398, "beta": 107.89}, "sites": [["C", "8f", 0.0579, 0.1435, 0.4844], ["C", "8f", 0.0482, 0.1854, 0.0633], ["C", "8f", 0.0947, 0.2741, 0.02], ["C", "8f", 0.1927, 0.311, 0.0744], ["C", "8f", 0.1967, 0.1693, 0.2122], ["C", "8f", 0.2563, 0.2406, 0.8293], ["C", "8f", 0.2556, 0.3918, 0.6854], ["H", "8f", 0.077, 0.1419, 0.5697], ["H", "8f", 0.0706, 0.0526, 0.4559], ["H", "8f", 0.0542, 0.3137, 0.9445], ["H", "8f", 0.0675, 0.0672, 0.1874], ["H", "8f", 0.1093, 0.2085, 0.4638], ["H", "8f", 0.1797, 0.2127, 0.7867], ["H", "8f", 0.1825, 0.4308, 0.6833], ["H", "8f", 0.1964, 0.0352, 0.3289], ["H", "8f", 0.2424, 0.3238, 0.6225], ["H", "8f", 0.2287, 0.3809, 0.0404], ["N", "8f", 0.1016, 0.1365, 0.1567], ["I", "4e", 0, 0.4366, 0.25], ["Br", "4e", 0, 0.9067, 0.25], ["Br", "8f", 0.187, 0.4318, 0.3945]], "relaxed_in": "r²SCAN+rVV10", "starting_structure": "a measured one from the Crystallography Open Database"}, "values": {"sites": {"C1": {"Vzz_1e21_V_per_m2": 1.26, "asymmetry": 0.21}, "C2": {"Vzz_1e21_V_per_m2": -3.37, "asymmetry": 0.75}, "C3": {"Vzz_1e21_V_per_m2": 2.65, "asymmetry": 0.17}, "C4": {"Vzz_1e21_V_per_m2": 4.44, "asymmetry": 0.06}, "C5": {"Vzz_1e21_V_per_m2": -3.5, "asymmetry": 0.83}, "C6": {"Vzz_1e21_V_per_m2": 2.8, "asymmetry": 0.23}, "C7": {"Vzz_1e21_V_per_m2": 1.28, "asymmetry": 0.14}, "H1": {"Vzz_1e21_V_per_m2": 2.74, "asymmetry": 0.04, "isotope": "2H", "quadrupole_coupling_size_MHz": 0.189, "highest_NQR_line_MHz": 0.144}, "H2": {"Vzz_1e21_V_per_m2": 2.74, "asymmetry": 0.05, "isotope": "2H", "quadrupole_coupling_size_MHz": 0.189, "highest_NQR_line_MHz": 0.144}, "H3": {"Vzz_1e21_V_per_m2": 2.85, "asymmetry": 0.07, "isotope": "2H", "quadrupole_coupling_size_MHz": 0.197, "highest_NQR_line_MHz": 0.151}, "H4": {"Vzz_1e21_V_per_m2": 2.58, "asymmetry": 0.18, "isotope": "2H", "quadrupole_coupling_size_MHz": 0.178, "highest_NQR_line_MHz": 0.142}, "H5": {"Vzz_1e21_V_per_m2": 2.67, "asymmetry": 0.03, "isotope": "2H", "quadrupole_coupling_size_MHz": 0.184, "highest_NQR_line_MHz": 0.14}, "H6": {"Vzz_1e21_V_per_m2": 2.74, "asymmetry": 0.07, "isotope": "2H", "quadrupole_coupling_size_MHz": 0.19, "highest_NQR_line_MHz": 0.146}, "H7": {"Vzz_1e21_V_per_m2": 2.76, "asymmetry": 0.04, "isotope": "2H", "quadrupole_coupling_size_MHz": 0.19, "highest_NQR_line_MHz": 0.145}, "H8": {"Vzz_1e21_V_per_m2": 2.75, "asymmetry": 0.06, "isotope": "2H", "quadrupole_coupling_size_MHz": 0.19, "highest_NQR_line_MHz": 0.145}, "H9": {"Vzz_1e21_V_per_m2": 2.74, "asymmetry": 0.02, "isotope": "2H", "quadrupole_coupling_size_MHz": 0.189, "highest_NQR_line_MHz": 0.143}, "H10": {"Vzz_1e21_V_per_m2": 2.78, "asymmetry": 0.03, "isotope": "2H", "quadrupole_coupling_size_MHz": 0.192, "highest_NQR_line_MHz": 0.145}, "N": {"Vzz_1e21_V_per_m2": 2.25, "asymmetry": 0.85, "isotope": "14N", "quadrupole_coupling_size_MHz": 1.11, "highest_NQR_line_MHz": 1.07}, "I": {"Vzz_1e21_V_per_m2": 160, "asymmetry": 0.01, "isotope": "127I", "quadrupole_coupling_size_MHz": 2667, "highest_NQR_line_MHz": 800}, "Br1": {"Vzz_1e21_V_per_m2": -4.68, "asymmetry": 0.49, "Vzz_axis": "at 88° to the line to its nearest atom, an H", "isotope": "79Br", "quadrupole_coupling_size_MHz": 34.9, "highest_NQR_line_MHz": 18.2}, "Br2": {"Vzz_1e21_V_per_m2": 47.2, "asymmetry": 0.04, "Vzz_axis": "towards a neighbouring I", "isotope": "79Br", "quadrupole_coupling_size_MHz": 352, "highest_NQR_line_MHz": 176}}}, "ground_state": {"method": "r²SCAN+rVV10", "program": "dft", "energy_above_hull_meV_per_atom": 111, "magnetic_order": "none"}, "notes_on_the_results": {"notes": ["By Löwdin's projections, Br1's p orbital along the axis of Vzz holds 1.93 electrons, and the two across it 1.87 each on average; Br2's p orbital along the axis of Vzz holds 1.52 electrons, and the two across it 1.96 each on average. These counts move charge from anions to cations, so they compare only between sites with like neighbours, and to about 0.03 electron. In our tests such counts followed large changes of a gradient, but not always those of about 10%.", "Where the asymmetry is near 1, Vzz's sign and axis say little.", "The remaining notes are on the crystal's structure and ground state.", "The crystal's relaxation moved far from the starting structure.", "Its volume ends 7% smaller than in the measured structure from which it began. The calculation leaves out thermal and zero-point expansion."]}, "run_times": {"this_property": ["r²SCAN+rVV10 single point with electric field gradients (80 atoms, 48 k-points): 45 s on 16 vCPUs (Intel Xeon).", "r²SCAN+rVV10 single point (80 atoms, 48 k-points): 79 s on 16 vCPUs (Intel Xeon).", "Together these used 33 vCPU-minutes."]}}